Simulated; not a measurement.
{"formula": "C7H5F2NO2", "space_group": "P2_12_12_1", "property": "band gap", "method": {"name": "HSE06, without phonons or spin–orbit coupling, but for the values that name the coupling", "program": "dft", "known_error": "In our tests on crystals of molecules or rare-gas atoms, HSE06's gap was 2 to 4.6 eV narrower than our G₀W₀'s and 3.8 narrower than one measured band gap, though 0.3 above one edge of absorption."}, "notes": ["HSE06's band edges were sought on its k-mesh, at points where the ground state's bands lie at or near their edges, and where its own levels pointed to a narrower gap. So a place that symmetry doesn't fix is usually taken from those bands, and is only rough.", "Coordinates of k are in the reciprocal axes of the conventional cell."], "caution": "The crystal's structure or ground state is in some doubt; see the notes after the results.", "structure": {"cell": {"a": 5.053, "b": 5.439, "c": 23.953}, "sites": [["C", "4a", 0.0328, 0.1201, 0.1493], ["C", "4a", -0.0244, 0.4509, 0.3936], ["C", "4a", 0.1388, 0.7319, 0.8499], ["C", "4a", 0.1512, 0.6136, 0.3079], ["C", "4a", 0.1523, 0.5627, 0.8068], ["C", "4a", 0.1759, 0.2739, 0.3931], ["C", "4a", 0.2083, 0.1019, 0.4406], ["H", "4a", -0.044, 0.7401, 0.5148], ["H", "4a", -0.0164, 0.8689, 0.8505], ["H", "4a", 0.0124, 0.5641, 0.7725], ["H", "4a", 0.1674, 0.9659, 0.0728], ["H", "4a", 0.2001, 0.5738, 0.0473], ["O", "4a", 0.0683, 0.9617, 0.9574], ["O", "4a", 0.0017, 0.9183, 0.5166], ["N", "4a", -0.0141, 0.0199, 0.4641], ["F", "4a", 0.1338, 0.7812, 0.267], ["F", "4a", 0.2188, 0.2963, 0.15]], "relaxed_in": "r²SCAN+rVV10", "starting_structure": "a measured one from the Crystallography Open Database"}, "values": {"band_gap_eV": 4.86, "gap_type": "indirect", "valence_top_at": "near k = (0, 0.37, 0)", "conduction_bottom_at": "zone-boundary point k = (0.5, 0.5, 0)", "least_direct_gap_eV": 4.92, "least_direct_gap_at": "near k = (0.45, 0.47, 0.09)", "band_gap_with_spin_orbit_eV": 4.86}, "ground_state": {"method": "r²SCAN+rVV10", "program": "dft", "energy_above_hull_meV_per_atom": 380, "band_gap_eV": 3.92, "magnetic_order": "none"}, "notes_on_the_results": {"notes": ["Spin–orbit coupling doesn't change the gap in r²SCAN on this structure, and so is taken not to change HSE06's.", "The remaining notes are on the crystal's structure and ground state.", "The crystal's relaxation moved far from the starting structure.", "Its volume ends 10% smaller and its cell's c ends 9% shorter than in the measured structure from which it began. The calculation leaves out thermal and zero-point expansion."]}, "run_times": {"this_property": ["HSE06 single point with band energies (68 atoms, 12 k-points, bands at 8 k-points): 64 s on 32 vCPUs (Intel Xeon).", "r²SCAN single point, 2 runs (68 atoms): 10 s (18 k-points) and 17 s (60 k-points) on 16 vCPUs (AMD EPYC).", "r²SCAN single point with band energies, 5 runs (68 atoms, 18 k-points): from 12 s (bands at 9 k-points) to 48 s (bands at 32 k-points) on 16 vCPUs, summing to 2.7 min.", "r²SCAN+SOC single point with band energies (68 atoms, 18 k-points, with a search for the band edges over many further k-points): 3.3 min on 16 vCPUs (AMD EPYC).", "Together these used 2.3 vCPU-hours.", "Of these, the runs added for a study of the band edges with spin–orbit coupling (methods run: r²SCAN, r²SCAN+SOC) used 1.7 vCPU-hours.", "A calculation may also rest on runs that weren't added for it."]}}